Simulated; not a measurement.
{"material": "amorphous Co₇₁Ta₂₀Zr₉", "nominal_atomic_percent": {"Co": 71.0, "Ta": 20.0, "Zr": 9.0}, "how_its_cells_were_made": "The learned potential PET-OMat-S 1.0 cooled 4 melts of about 100 atoms (starting temperature 2000 to 2100 K) at 16 to 17 K/ps, with its pressure corrected to DFT's, to 45% of their starting temperature, and then to 300 K in a few ps. VASP, in r²SCAN at one k-point, with collinear spin from a ferromagnetic start, then relaxed each glass's atoms and volume at 0 K. So fast a quench leaves more disorder than a real glass has, and the composition may really crystallise or unmix.", "cell": "Number 4 of 4. One cell's values scatter about the glass's.", "atoms_in_the_cell": {"Co": 72, "Ta": 20, "Zr": 9}, "structure": {"method": "A learned potential's quench, relaxed in r²SCAN by VASP.", "cubic_cell_side_angstrom": 11.005, "positions_angstrom": {"Co": [[2.83, 0.27, 10.42], [5.57, 2.54, 8.18], [4.71, 0.86, 3.54], [7.33, 10.99, 4.67], [10.44, 1.0, 2.01], [8.51, 6.53, 3.3], [9.21, 5.52, 9.83], [7.18, 5.97, 5.32], [7.79, 8.46, 4.51], [2.03, 1.98, 9.16], [3.63, 3.84, 1.19], [7.21, 5.03, 7.77], [2.34, 10.89, 5.61], [6.79, 9.86, 0.23], [10.89, 5.73, 2.7], [8.95, 10.37, 3.17], [8.61, 0.67, 6.76], [8.81, 9.75, 8.29], [0.26, 0.94, 10.51], [5.58, 8.02, 5.3], [9.29, 4.57, 4.37], [10.57, 3.23, 2.55], [3.76, 9.81, 1.24], [3.17, 8.46, 5.05], [7.18, 1.78, 10.77], [4.41, 7.24, 9.36], [0.7, 8.83, 5.36], [4.74, 10.55, 5.54], [0.03, 4.83, 0.45], [0.47, 5.93, 8.95], [3.36, 1.28, 1.72], [1.56, 2.03, 6.57], [5.26, 0.43, 0.67], [7.93, 8.6, 1.92], [0.29, 3.39, 4.93], [9.37, 9.67, 5.72], [9.32, 0.98, 9.07], [5.44, 6.55, 7.17], [10.97, 0.51, 5.58], [6.33, 1.34, 6.33], [4.86, 4.92, 8.79], [0.28, 10.28, 3.57], [10.23, 9.19, 1.42], [9.55, 6.9, 1.26], [10.1, 8.18, 3.49], [6.72, 6.41, 9.52], [2.89, 10.13, 3.37], [9.49, 2.71, 0.13], [9.56, 7.05, 5.46], [5.71, 2.49, 1.74], [1.71, 4.14, 3.04], [6.49, 2.23, 4.13], [2.62, 4.03, 5.33], [7.11, 0.59, 2.25], [2.3, 6.0, 1.9], [10.75, 9.57, 9.98], [3.78, 7.81, 2.8], [8.15, 2.57, 2.05], [10.13, 2.54, 6.88], [1.41, 8.17, 2.76], [4.8, 5.64, 1.89], [6.87, 9.8, 6.55], [6.49, 8.64, 9.02], [6.25, 7.07, 3.13], [4.05, 1.95, 5.74], [1.0, 4.54, 6.97], [3.02, 7.72, 0.55], [7.35, 6.3, 1.1], [4.59, 9.85, 9.89], [2.11, 9.23, 7.13], [7.91, 3.42, 5.91], [8.94, 4.64, 1.6]], "Ta": [[1.46, 2.63, 0.75], [3.51, 0.52, 7.89], [4.58, 8.91, 7.43], [8.94, 0.02, 0.34], [8.62, 8.13, 10.3], [9.18, 1.82, 4.35], [0.54, 7.42, 0.11], [1.32, 10.42, 1.16], [0.42, 0.16, 8.05], [4.28, 2.36, 10.34], [6.81, 4.54, 3.27], [9.58, 5.13, 7.0], [5.56, 7.79, 0.47], [7.82, 7.61, 7.16], [3.2, 3.51, 7.75], [4.13, 3.32, 3.49], [8.09, 2.91, 8.47], [2.31, 8.91, 9.44], [5.5, 4.12, 6.08], [4.26, 6.03, 4.46]], "Zr": [[2.74, 6.53, 7.31], [10.8, 8.03, 7.77], [0.0, 3.36, 9.14], [1.05, 6.28, 4.81], [5.71, 9.57, 3.08], [1.62, 1.55, 3.69], [2.71, 5.27, 10.3], [6.56, 4.26, 10.94], [6.58, 0.19, 8.84]]}}, "density": {"method": "The volume that VASP's r²SCAN gave after the learned potential's quench.", "known_error": "Against 31 measured amorphous metals it was 3% high on average, and its root-mean-square error in a change was 9%.", "g_per_cm3": 10.8}}